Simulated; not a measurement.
{"formula": "InI", "space_group": "Cmcm", "property": "an error bar on a formation energy", "method": {"name": "BEEF-vdW's ensemble, starting from the crystal as relaxed in r²SCAN+rVV10", "program": "VASP 6.6.1", "settings": {"compare": "elements"}, "run_in": "BEEF-vdW", "as_run": ["Energies in BEEF-vdW, by VASP. Each spread is one standard deviation over its ensemble of functionals, with the structures and densities held.", "The crystal was relaxed again in BEEF-vdW, and its volume grew by 17.5%."], "by_quantity": ["formation energy: BEEF-vdW, with its ensemble's spread"], "in_general": "The crystal, its elements and competing phases are relaxed in BEEF-vdW, a trained functional with an ensemble of variants (Wellendorff et al., 2012). Of our 124 nonmagnetic compounds, 65% had a measured enthalpy within one spread. BEEF-vdW's formation enthalpies were 0.18 eV per atom too shallow for insulators, 0.12 for carbides, nitrides and borides, and about right for intermetallics. The spread misses errors that all variants share, as in NiO. VASP gives the energies, their parts, forces and stresses, and ASE makes the ensemble's members from the parts. Our own scripts step the structures to their minima, take differences between phases, and work out the members' spread and shares."}, "notes": ["Energies in BEEF-vdW, by VASP. Each spread is one standard deviation over its ensemble of functionals, with the structures and densities held.", "It wasn't set against any competing phase."], "caution": "Some of these results are doubtful; see the notes after them.", "values": {"formation_energy_in_BEEF-vdW_in_eV_per_atom": "-0.559 (relaxed again to a c axis 8% longer than its ground state's)", "spread_of_the_formation_energy_over_BEEF-vdW's_ensemble_in_eV_per_atom": "0.11 (relaxed again to a c axis 8% longer than its ground state's)"}, "structure": {"cell": {"a": 4.831, "b": 12.653, "c": 4.711}, "sites": [["In", "4c", 0, 0.0995, 0.25], ["I", "4c", 0, 0.353, 0.25]], "relaxed_in": "r²SCAN+rVV10", "starting_structure": "a measured one from the Crystallography Open Database"}, "notes_on_the_results": {"notes": ["The crystal was relaxed again in BEEF-vdW, and its volume grew by 17.5%.", "Formation energy: −0.559 eV per atom, with a spread of 0.110, from tetragonal In (space group I4/mmm) and solid I₂ (space group Cmce).", "In BEEF-vdW the crystal relaxed again to a c axis 8% longer than its ground state's. So a difference from a value for the ground state's structure may be partly the structure's."], "on_the_method": {"uncertainty_of_the_calculation": {"formation energy": "0.11 eV per atom"}}}, "run_times": {"this_calculation": ["VASP, BEEF-vdW single point (4 atoms, 36 k-points, light settings): 14 s on 16 vCPUs (Intel Xeon).", "The learned potential PET-OMat, finite-difference Hessian to precondition DFT's relaxation, 3 runs (4 atoms): 8 to 11 s each on 4 vCPUs (Intel Xeon), summing to 29 s.", "VASP, BEEF-vdW relaxation, 3 runs (4 atoms): from 72 s (36 k-points, 3 steps) to 2.3 min (120 k-points, 4 steps) on 16 vCPUs, summing to 5.5 min.", "VASP, BEEF-vdW single point with its error ensemble, 3 runs: from 24 s (1 atom, 16×16×16 k-mesh) to 33 s (4 atoms, 120 k-points) on 16 vCPUs, summing to 84 s.", "Together these used 1.9 vCPU-hours."]}}